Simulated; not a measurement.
{"formula": "Cs2Na3I5", "space_group": "C2/m", "property": "relaxed structure and formation energy", "method": {"name": "r²SCAN+rVV10", "program": "our DFT code"}, "notes": ["A learned potential took the relaxation's first steps, and DFT finished it. No distortion of lower symmetry was looked for, except any that an order of spins or orbitals brings, so the crystal may be unstable against one.", "The values with spin–orbit coupling rest on a further run, with no atom moved. All the others leave it out. In our tests on six compounds, our DFT code and VASP differed by 0.01 eV per atom on average in the coupling's effect on the formation energy.", "The hull is built from a list of measured and predicted phases of these elements, in the same method. Most of those were relaxed by a learned potential and then loosely by DFT, which in a few left the potential's cell as it was.", "A label such as Na1 counts that element's sites, in the structure's order.", "The formation energy is relative to bcc Cs, bcc Na and solid I₂.", "The gap of a halide in r²SCAN+rVV10 is typically 25 to 35% too narrow, by our tests.", "With spin–orbit coupling a gap in r²SCAN+rVV10 is usually too narrow, so it needn't be nearer the real one than the gap without."], "caution": "Some of these results are doubtful; see the notes after them.", "values": {"formation_energy_eV_per_atom": -1.571, "energy_above_hull_meV_per_atom": 33, "cohesive_energy_eV_per_atom": 2.79, "band_gap_eV": 4.14, "gap_is_direct": true, "least_direct_gap_eV": 4.14, "density_g_per_cm3": 3.82, "volume_Å3_per_atom": 42.14, "magnetic_order": "none", "formation_energy_with_spin_orbit_eV_per_atom": -1.557, "band_gap_with_spin_orbit_eV": 3.89, "least_direct_gap_with_spin_orbit_eV": 3.89, "dimensions_of_bonding": 3, "is_polar": false, "nearest_neighbours_Å": {"Na–I": 3.07, "Cs–I": 3.77}, "neighbours": {"Cs": "7 I at 3.77 to 3.89 Å", "Na1": "6 I (4 at 3.27 and 2 at 3.32 Å) [NaI₆ octahedron, angles 83 to 97°]", "Na2": "5 I at 3.07 to 3.33 Å [NaI₅ trigonal bipyramid]", "I1": "2 Na at 3.09 Å (180° apart) and 4 Cs at 3.80 Å", "I2": "4 Na (2 at 3.07, 1 at 3.32 and 1 at 3.33 Å) and 2 Cs at 3.89 Å", "I3": "3 Na (1 at 3.20 and 2 at 3.27 Å) and 3 Cs (1 at 3.77 and 2 at 3.86 Å)"}, "lowest_mixture_of_other_formulas": [{"formula": "NaI", "space_group": "Fm-3m", "share_of_atoms": 0.6, "formation_energy_eV_per_atom": -1.472, "structure_is_from": "the Materials Project"}, {"formula": "CsI", "space_group": "Pm-3m", "share_of_atoms": 0.4, "formation_energy_eV_per_atom": -1.802, "structure_is_from": "the Materials Project"}], "energy_above_that_mixture_meV_per_atom": 33}, "structure": {"cell": {"a": 17.171, "b": 4.889, "c": 12.235, "beta": 124.85}, "sites": [["Cs", "4i", 0.1732, 0, 0.7684], ["Na", "2a", 0, 0, 0], ["Na", "4i", 0.3852, 0, 0.6231], ["I", "2d", 0, 0.5, 0.5], ["I", "4i", 0.1902, 0, 0.3123], ["I", "4i", 0.4197, 0, 0.0864]], "relaxed_in": "r²SCAN+rVV10", "before_relaxation": {"source": "a calculated one from the Alexandria database", "space_group": "C2/m", "cell": {"a": 17.438, "b": 5.071, "c": 12.345, "beta": 124.39}, "sites": [["Cs", "4i", 0.1729, 0, 0.767], ["Na", "2a", 0, 0, 0], ["Na", "4i", 0.3842, 0, 0.6253], ["I", "2d", 0, 0.5, 0.5], ["I", "4i", 0.1893, 0, 0.3128], ["I", "4i", 0.4201, 0, 0.0873]]}}, "notes_on_the_results": {"notes": ["Through its 6 I, Na1 shares edges with 6 Na, and corners with 2 Na (Na–I–Na 178°). Through its 5 I, Na2 shares edges with 4 Na, and corners with 4 Na (Na–I–Na 105 to 180°). That count leaves out Cs.", "Learned potentials relaxed some other structures of this formula and put them higher, and DFT didn't calculate them, so one may still be lower.", "The relaxed crystal is itself among the listed phases, one from Alexandria.", "No moments survive from a start with parallel spins.", "The band gap is direct, at Γ."], "on_the_method": {"known_error": "On compounds with a large volume per atom in our tests, it missed measured formation enthalpies by 0.06 eV per atom and volumes by 1.7% on average. Its competing phases and elements may have used any of our builds. Put on one zero, their energies agreed within 0.13 meV per atom in nine of ten, but about one magnetic run in fifty ended in another state."}}, "run_times": {"relaxation_and_ground_state": ["The learned potential PET-MAD, first guess at the structure, which DFT may not use (10 atoms): 10 s on 4 vCPUs (AMD EPYC).", "Our DFT code, r²SCAN+rVV10 single point, 2 runs (10 atoms, 24 k-points): 8 s and 28 s (spin-polarised) on 4 vCPUs (Intel Xeon).", "Our DFT code, r²SCAN+rVV10 relaxation, 2 runs (10 atoms): 14 s (108 k-points, 2 steps) and 17 s (24 k-points, 6 steps) on 16 vCPUs (Intel Xeon).", "Our DFT code, r²SCAN+rVV10 single point with band energies (10 atoms, 24 k-points, bands at 74 k-points): 13 s on 16 vCPUs (Intel Xeon).", "Our DFT code, r²SCAN+rVV10 single point with band energies (10 atoms, 24 k-points, bands at 5 k-points): 19 s on 4 vCPUs (Intel Xeon).", "Our DFT code, r²SCAN+rVV10+SOC single point with band energies, 2 runs (10 atoms, 24 k-points): 9 s (with a search for the band edges over many further k-points) and 24 s (bands at 10 k-points) on 16 vCPUs.", "Together these used 25 vCPU-minutes."]}}